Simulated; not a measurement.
{"material": "amorphous SiO₂/largely crystalline HfO₂ with an oxide layer of 50% Dy and 50% Y", "family": "dipole layers between amorphous silica and largely crystalline hafnia", "design": {"dopant": "Dy", "codopant": "Y", "share": 50}, "added_cations_1e14_per_cm2": {"Dy": 3.63, "Y": 3.63}, "method": "Learned potentials made this structure. NEP89 quenched the two films, and PET-MAD relaxed them, and then, with every mass set to 25 u, melted the middle of the stack at 5000 K, held it at 3200 K for 4.5 ps, cooled it to 1400 K in 9 ps and then to 100 K, and relaxed it. r²SCAN in our DFT code at 500 eV (PAW, Γ point, dipole correction) then relaxed it for up to 12 steps, towards 0.12 eV/Å. Atoms tagged 0 stayed where the potentials put them, and those tagged 2 moved as one body. The undoped stacks' and crystalline oxides' values were calculated beforehand in our DFT code, with the same PAW files. A threshold shift is the vacuum step of a blank, which is the same stack with a layer of HfO₂, less this stack's. The learned potential is poor for open 4f shells, so it melted Y in place of Dy, and only the DFT relaxation tells the two apart. There Dy is trivalent, with its 4f electrons held in the core, so their levels are left out of the gap.", "check_against_measurements": "This method missed its check: for six elements, differences between mean shifts were 0.32 V off, where 0.25 was allowed and predicting no change gives 0.44. That supports a large change's direction, and not its size. The other quantities are unchecked. Measured with Dy alone, in other stacks: about −0.25 V from a 1 nm cap, of which an unknown share reached the interface (Van Elshocht et al., Journal of Vacuum Science and Technology B 27, 209, 2009). Measured with Y alone, in other stacks: −0.14 V for 0.1 nm of its oxide, and −0.22 V for 0.7 nm (Zheng et al., IEEE Transactions on Electron Devices, 2022).", "limits": "There is no silicon channel, gate metal or fixed charge, and the layer was put at the interface by hand. The potentials have no explicit long-range electrostatics. PET-MAD's energies favour large dipoles more than r²SCAN's do, so it probably exaggerates differences between layers. The slab's free faces can set its gap. The melt's height is fixed by an assumed volume for each oxide, which the added thickness mostly repeats.", "note": "This is one small glass. Its step scatters from glass to glass by 0.6 to 1.2 V, depending on the layer, so only the mean of many is a prediction. A state's shares are as our DFT code divides it among the atoms, and another division would give other shares.", "caution": "Some of these results are doubtful; see the notes after them.", "zero_of_the_shifts": "The blank only adds HfO₂ to HfO₂, which should shift nothing, yet its vacuum step lies 0.26 ± 0.05 V from that of the stack with no layer, for an unknown cause. So the zero of these shifts is unsure by about that much, and those from the blank were mostly more negative than the measured ones.", "threshold_shift_of_all_cells_V": {"mean": -0.301, "standard_error": 0.07, "cells": 128, "mean_from_the_stack_with_no_layer": -0.036}, "r2SCAN": {"vacuum_step_hafnia_less_silica_eV": -1.402, "slab_gap_eV": 4.37, "highest_filled_state_shares": {"Si": 0.0, "O": 0.95, "Hf": 0.02, "Y": 0.01, "Dy": 0.02}, "lowest_empty_state_shares": {"Si": 0.0, "O": 0.4, "Hf": 0.6, "Y": 0.0, "Dy": 0.0}, "threshold_shift_V": -0.515, "largest_force_left_eV_per_angstrom": 0.046, "dopants": {"Dy": {"effective_coordination_number": 5.61, "oxygen_bond_angstrom": 2.293, "share_of_its_oxygens_on_Si": 0.57, "share_of_its_oxygens_on_Hf": 0.48}, "Y": {"effective_coordination_number": 4.97, "oxygen_bond_angstrom": 2.272, "share_of_its_oxygens_on_Si": 0.69, "share_of_its_oxygens_on_Hf": 0.25}}, "Si_O_Si_bridges": 40, "oxygens_on_one_Si": 16, "O_O_bonds": 0}, "structure_from_the_learned_potentials": {"cell_angstrom": [10.5, 10.5, 29.0], "elements": "Si Si O O Si O Si O O O O O Si O O O Si O O O O Si O O Si O O O O O Si O O O O O O Si O O Si O O O Si O O O O O O Si O Si O O O Si O Si Si O Si Si Si Si Si O Si O Si O O O O Hf O Hf O O Hf O O Hf Hf Hf O Hf Hf O Hf O O O O O O O O Hf Hf O O O Hf Hf O Hf O O O O O Hf O O Hf Hf O O O Hf O O O O O Hf O O O Hf Hf O O O O Hf Hf Hf O O O O Y Y Dy O Dy O O O O O Y Y O O O Dy O O O Dy", "tags": "11101100101010010100111100111001100011101110011100100000011110100000011022212222111112112111122221212221221222112112221111211121112221221121212111111111111111111111", "positions_angstrom": [[10.166, 8.477, 11.112], [8.965, 4.889, 12.9], [9.591, 7.516, 10.003], [8.092, 8.083, 7.761], [0.138, 2.555, 9.083], [0.272, 7.634, 12.386], [3.524, 4.917, 7.787], [3.116, 3.634, 6.842], [4.871, 2.316, 13.563], [4.098, 6.416, 5.295], [4.151, 4.463, 12.017], [0.769, 2.7, 5.866], [1.204, 6.28, 12.454], [2.774, 8.664, 6.265], [2.64, 6.227, 7.428], [7.199, 0.735, 12.303], [5.498, 5.743, 5.927], [10.279, 3.359, 10.391], [1.29, 6.825, 5.339], [4.812, 10.078, 5.859], [0.172, 5.118, 12.978], [3.622, 5.512, 10.907], [8.444, 3.378, 12.716], [2.858, 0.578, 10.611], [6.309, 0.128, 6.053], [5.06, 5.32, 7.434], [5.011, 9.422, 10.34], [2.031, 5.907, 11.153], [3.557, 4.812, 9.418], [6.863, 2.955, 7.496], [2.055, 2.389, 6.822], [5.1, 1.52, 9.488], [2.288, 6.466, 13.707], [10.346, 6.828, 7.68], [1.585, 2.335, 8.38], [8.13, 5.674, 8.774], [3.097, 3.415, 15.745], [7.66, 9.707, 12.564], [8.42, 9.514, 13.985], [6.619, 6.899, 5.871], [1.75, 2.613, 16.112], [1.953, 1.224, 15.248], [6.455, 4.426, 10.523], [3.594, 10.123, 8.294], [2.75, 7.057, 6.034], [8.392, 5.774, 11.655], [7.568, 1.838, 9.796], [6.698, 7.167, 10.215], [6.418, 1.572, 5.294], [9.166, 7.465, 5.439], [1.37, 2.1, 17.684], [3.431, 10.082, 6.688], [10.021, 4.987, 5.929], [7.791, 7.989, 6.154], [2.642, 0.963, 6.324], [6.151, 4.342, 5.32], [6.517, 0.387, 7.638], [2.713, 7.811, 14.771], [0.986, 9.222, 10.548], [4.158, 0.145, 9.692], [1.253, 0.297, 10.829], [9.66, 3.036, 7.849], [7.408, 5.667, 10.298], [9.029, 7.041, 8.6], [10.364, 6.546, 6.069], [6.956, 3.012, 5.863], [6.589, 1.735, 8.524], [8.534, 3.008, 5.467], [9.867, 3.431, 6.274], [0.141, 0.983, 9.776], [5.603, 8.043, 11.014], [7.341, 9.453, 5.601], [5.769, 7.37, 23.7], [8.162, 9.118, 21.693], [2.962, 0.369, 23.648], [7.544, 5.871, 16.146], [5.44, 2.119, 21.889], [9.578, 0.365, 22.178], [5.769, 0.37, 23.7], [2.912, 9.12, 21.691], [10.451, 7.54, 18.222], [1.133, 9.146, 18.01], [1.468, 3.873, 19.593], [2.623, 2.103, 19.586], [7.903, 2.136, 19.56], [6.913, 9.118, 23.278], [3.944, 7.361, 19.972], [10.453, 3.855, 18.202], [4.327, 7.369, 22.173], [6.384, 5.417, 17.88], [2.662, 9.127, 19.541], [3.779, 7.102, 15.704], [9.964, 0.097, 16.183], [5.44, 5.618, 21.888], [2.911, 2.12, 21.691], [0.52, 0.366, 23.704], [2.911, 5.622, 21.691], [0.666, 0.666, 12.308], [8.21, 3.87, 23.652], [7.785, 5.574, 19.517], [1.665, 5.616, 23.278], [5.769, 3.87, 23.702], [0.19, 9.118, 21.89], [4.026, 9.298, 18.037], [6.914, 5.618, 23.278], [1.664, 2.117, 23.278], [9.269, 3.899, 20.003], [6.914, 2.118, 23.279], [0.519, 3.867, 23.706], [2.96, 3.869, 23.646], [3.789, 5.366, 18.062], [4.002, 3.81, 20.102], [8.161, 2.12, 21.694], [5.215, 3.848, 18.485], [1.46, 7.379, 19.71], [2.961, 7.369, 23.649], [9.577, 7.367, 22.178], [4.328, 3.87, 22.174], [4.024, 0.434, 20.042], [0.898, 5.761, 17.755], [9.294, 2.131, 18.11], [2.562, 5.685, 19.581], [0.189, 5.617, 21.892], [6.118, 4.927, 15.19], [9.386, 7.208, 16.425], [9.273, 7.265, 19.918], [0.189, 2.117, 21.893], [5.195, 0.531, 18.174], [6.699, 3.912, 19.94], [8.978, 9.22, 18.101], [0.521, 7.367, 23.703], [1.666, 9.116, 23.277], [9.577, 3.866, 22.179], [9.257, 0.396, 20.034], [8.21, 7.369, 23.653], [8.21, 0.368, 23.651], [6.74, 0.15, 19.413], [7.841, 9.018, 19.717], [4.329, 0.37, 22.175], [10.434, 0.356, 18.197], [5.439, 9.12, 21.888], [6.472, 2.252, 18.087], [8.161, 5.621, 21.693], [0.478, 3.667, 16.022], [4.166, 0.73, 14.78], [7.941, 9.435, 16.06], [0.299, 5.886, 15.425], [8.952, 9.495, 11.507], [4.316, 4.435, 14.283], [5.76, 0.112, 16.248], [3.963, 2.148, 18.047], [4.369, 6.98, 11.175], [1.18, 8.012, 15.313], [1.476, 0.448, 19.67], [9.142, 1.751, 11.438], [0.652, 10.082, 14.486], [8.819, 5.086, 17.769], [6.74, 7.431, 19.393], [8.743, 5.485, 14.432], [4.923, 7.249, 17.673], [3.034, 9.303, 14.165], [6.708, 7.647, 16.338], [6.423, 8.641, 12.325], [5.924, 2.668, 11.605]]}, "structure_after_r2SCAN": {"cell_angstrom": [10.5, 10.5, 29.0], "elements": "Si Si O O Si O Si O O O O O Si O O O Si O O O O Si O O Si O O O O O Si O O O O O O Si O O Si O O O Si O O O O O O Si O Si O O O Si O Si Si O Si Si Si Si Si O Si O Si O O O O Hf O Hf O O Hf O O Hf Hf Hf O Hf Hf O Hf O O O O O O O O Hf Hf O O O Hf Hf O Hf O O O O O Hf O O Hf Hf O O O Hf O O O O O Hf O O O Hf Hf O O O O Hf Hf Hf O O O O Y Y Dy O Dy O O O O O Y Y O O O Dy O O O Dy", "tags": "11101100101010010100111100111001100011101110011100100000011110100000011022212222111112112111122221212221221222112112221111211121112221221121212111111111111111111111", "positions_angstrom": [[10.085, 8.529, 11.038], [8.601, 4.87, 12.679], [9.543, 7.469, 10.018], [8.092, 8.083, 7.761], [0.13, 2.541, 9.072], [0.087, 7.669, 12.343], [3.524, 4.917, 7.787], [3.116, 3.634, 6.842], [4.473, 2.291, 13.364], [4.098, 6.416, 5.295], [3.95, 4.543, 11.943], [0.769, 2.7, 5.866], [0.891, 6.219, 12.268], [2.774, 8.664, 6.265], [2.64, 6.227, 7.428], [7.048, 0.676, 12.239], [5.498, 5.743, 5.927], [10.266, 3.303, 10.407], [1.29, 6.825, 5.339], [4.812, 10.078, 5.859], [-0.204, 5.089, 12.711], [3.413, 5.561, 10.831], [8.049, 3.366, 12.451], [2.781, 0.612, 10.584], [6.309, 0.128, 6.053], [5.06, 5.32, 7.434], [4.91, 9.474, 10.35], [1.794, 5.925, 10.996], [3.445, 4.8, 9.39], [6.863, 2.955, 7.496], [2.055, 2.389, 6.822], [5.085, 1.542, 9.473], [1.912, 6.28, 13.562], [10.346, 6.828, 7.68], [1.585, 2.335, 8.38], [8.13, 5.674, 8.774], [2.466, 3.351, 15.434], [7.52, 9.643, 12.381], [8.274, 9.342, 13.783], [6.619, 6.899, 5.871], [1.158, 2.483, 15.807], [1.415, 1.078, 14.998], [6.224, 4.397, 10.299], [3.594, 10.123, 8.294], [2.75, 7.057, 6.034], [8.026, 5.832, 11.523], [7.581, 1.808, 9.766], [6.41, 7.137, 9.954], [6.418, 1.572, 5.294], [9.166, 7.465, 5.439], [0.74, 1.975, 17.374], [3.431, 10.082, 6.688], [10.021, 4.987, 5.929], [7.791, 7.989, 6.154], [2.642, 0.963, 6.324], [6.151, 4.342, 5.32], [6.517, 0.387, 7.638], [2.366, 7.661, 14.555], [0.929, 9.209, 10.47], [4.105, 0.206, 9.681], [1.18, 0.287, 10.767], [9.66, 3.036, 7.849], [7.153, 5.66, 10.112], [9.029, 7.041, 8.6], [10.364, 6.546, 6.069], [6.956, 3.012, 5.863], [6.589, 1.735, 8.524], [8.534, 3.008, 5.467], [9.867, 3.431, 6.274], [0.088, 0.954, 9.691], [5.426, 8.02, 10.877], [7.341, 9.453, 5.601], [5.031, 7.225, 23.334], [7.424, 8.974, 21.326], [2.224, 0.224, 23.281], [7.066, 5.804, 15.837], [4.702, 1.975, 21.522], [8.84, 0.221, 21.812], [5.031, 0.225, 23.334], [2.174, 8.976, 21.324], [9.819, 7.402, 17.913], [0.49, 9.018, 17.701], [0.787, 3.719, 19.28], [1.97, 1.963, 19.22], [7.225, 1.992, 19.195], [6.175, 8.974, 22.911], [3.272, 7.223, 19.601], [9.812, 3.708, 17.881], [3.589, 7.225, 21.807], [5.793, 5.258, 17.506], [2.008, 8.987, 19.176], [3.499, 6.896, 15.36], [9.407, 0.003, 15.918], [4.702, 5.474, 21.522], [2.173, 1.976, 21.324], [-0.218, 0.221, 23.337], [2.173, 5.478, 21.325], [0.528, 0.598, 12.226], [7.472, 3.726, 23.286], [7.12, 5.423, 19.177], [0.927, 5.472, 22.912], [5.031, 3.726, 23.335], [-0.548, 8.973, 21.524], [3.386, 9.148, 17.667], [6.176, 5.474, 22.912], [0.926, 1.972, 22.912], [8.569, 3.751, 19.647], [6.176, 1.974, 22.912], [-0.219, 3.723, 23.34], [2.222, 3.724, 23.28], [3.187, 5.251, 17.71], [3.318, 3.664, 19.722], [7.423, 1.976, 21.327], [4.566, 3.713, 18.124], [0.799, 7.246, 19.396], [2.223, 7.225, 23.283], [8.839, 7.222, 21.812], [3.59, 3.726, 21.808], [3.351, 0.296, 19.665], [0.34, 5.602, 17.486], [8.643, 1.996, 17.775], [1.887, 5.541, 19.189], [-0.549, 5.472, 21.525], [5.748, 4.81, 14.814], [8.942, 7.091, 16.077], [8.589, 7.132, 19.581], [-0.549, 1.973, 21.527], [4.53, 0.385, 17.79], [6.01, 3.77, 19.588], [8.355, 9.072, 17.758], [-0.217, 7.222, 23.337], [0.928, 8.971, 22.911], [8.839, 3.722, 21.813], [8.549, 0.252, 19.684], [7.472, 7.225, 23.286], [7.472, 0.223, 23.284], [6.071, -0.027, 18.998], [7.175, 8.862, 19.349], [3.591, 0.226, 21.809], [9.794, 0.227, 17.909], [4.701, 8.975, 21.521], [5.824, 2.116, 17.725], [7.423, 5.476, 21.327], [-0.135, 3.517, 15.71], [3.618, 0.683, 14.414], [7.361, 9.414, 15.743], [-0.098, 5.752, 15.179], [8.844, 9.551, 11.336], [3.828, 4.448, 14.117], [5.164, 0.003, 15.885], [3.317, 2.008, 17.663], [4.139, 7.035, 11.08], [0.878, 7.834, 15.208], [0.808, 0.318, 19.359], [9.046, 1.695, 11.366], [0.169, 9.827, 14.329], [8.254, 5.031, 17.469], [6.066, 7.271, 19.081], [8.372, 5.386, 14.206], [4.386, 7.119, 17.412], [2.63, 9.135, 13.916], [6.242, 7.582, 16.104], [6.346, 8.518, 12.159], [5.854, 2.742, 11.648]]}, "notes_on_the_results": {"known_limit": "Where our DFT code holds a lanthanide's 4f shell in the core, it uses pslibrary's PAW files with an added f projector. That projector was set by agreement with VASP, so a repeat in VASP isn't wholly independent. "}, "run_times": ["melt and quench of 2 cells with the learned potential PET-MAD, 64 runs (164 atoms): 2,441 to 5,552 s each on 4 vCPUs (AMD EPYC, Intel Xeon).", "r²SCAN relaxation in our DFT code, 128 runs (164 atoms): 108 to 2,228 s each on 16 vCPUs (AMD EPYC, Intel Xeon).", "HSE06 single point in our DFT code, 4 runs (164 atoms): 458 to 1,429 s each on 16 vCPUs (AMD EPYC, Intel Xeon)."]}